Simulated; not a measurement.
{"formula": "Y3Cu9Al2", "space_group": "Immm", "property": "relaxed structure and formation energy", "method": {"name": "r²SCAN", "program": "dft", "known_error": "On alloys and other crystals with few anions or none in our tests, it missed measured formation enthalpies by 0.05 eV per atom and volumes by 1.5% on average. Its competing phases and elements may have used any of our builds. Put on one zero, their energies agreed within 0.13 meV per atom in nine of ten, but about one magnetic run in fifty ended in another state."}, "notes": ["A learned potential took the relaxation's first steps, and DFT finished it. No distortion of lower symmetry was looked for, except any that an order of spins or orbitals brings, so the crystal may be unstable against one.", "The hull is built from a list of measured and predicted phases of these elements, in the same method. Most of those were relaxed by a learned potential and then loosely by DFT, which in a few left the potential's cell as it was.", "In our tests the cohesive energies of 22 transition metals missed by 0.4 eV per atom on average, and a compound carries its elements' errors in proportion.", "The states at the Fermi level are averaged over about 0.1 eV.", "A label such as Y1 counts that element's sites, in the structure's order.", "The formation energy is relative to hcp Y (ferromagnetic in r²SCAN, unlike the real metal; the moments lower that metal by about 40 meV per Y atom), fcc Cu and fcc Al.", "Our list of phases has no other structure of this formula, so none was compared."], "values": {"formation_energy_eV_per_atom": -0.283, "energy_above_hull_meV_per_atom": 42, "cohesive_energy_eV_per_atom": 4.18, "band_gap_eV": 0.0, "states_at_fermi_level_per_eV_per_atom": 0.47, "unenhanced_sommerfeld_coefficient_mJ_per_K2_per_mol_of_atoms": 1.11, "density_g_per_cm3": 6.64, "volume_Å3_per_atom": 15.94, "magnetic_order": "none", "dimensions_of_bonding": 3, "is_polar": false, "nearest_neighbours_Å": {"Cu–Cu": 2.44, "Cu–Al": 2.51, "Y–Cu": 2.89}, "neighbours": {"Y1": "12 Cu (4 at 2.96 and 8 at 3.17 Å), 4 Al at 3.41 Å and 2 Y at 3.62 Å", "Y2": "14 Cu at 2.89 to 3.38 Å, 2 Al at 3.09 Å and 1 Y at 3.62 Å", "Cu1": "4 Cu at 2.44 Å and 4 Al at 2.60 Å", "Cu2": "4 Cu (3 at 2.44 and 1 at 2.66 Å), 2 Al at 2.65 Å and 4 Y (2 at 2.94, 1 at 2.96 and 1 at 3.17 Å)", "Cu3": "4 Cu (2 at 2.44, 1 at 2.51 and 1 at 2.66 Å), 1 Al at 2.51 Å and 5 Y (2 at 2.89, 1 at 3.08 and 2 at 3.17 Å)", "Al": "8 Cu (2 at 2.51, 2 at 2.60 and 4 at 2.65 Å), 4 Y (2 at 3.09 and 2 at 3.41 Å) and 1 Al at 3.13 Å"}, "lowest_mixture_of_other_formulas": [{"formula": "YCu4Al", "space_group": "Cmmm", "share_of_atoms": 0.557, "formation_energy_eV_per_atom": -0.332, "structure_is_by_analogy": true}, {"formula": "YCu2", "space_group": "Imma", "share_of_atoms": 0.236, "formation_energy_eV_per_atom": -0.244, "structure_is_from": "the Materials Project"}, {"formula": "Y6Cu16Al7", "space_group": "Fm-3m", "share_of_atoms": 0.207, "formation_energy_eV_per_atom": -0.395, "structure_is_by_analogy": true}], "energy_above_that_mixture_meV_per_atom": 42}, "structure": {"cell": {"a": 4.156, "b": 8.545, "c": 12.571}, "sites": [["Y", "2a", 0, 0, 0], ["Y", "4i", 0, 0, 0.2878], ["Cu", "2d", 0.5, 0, 0.5], ["Cu", "8l", 0, 0.2888, 0.1301], ["Cu", "8l", 0, 0.353, 0.3373], ["Al", "4h", 0, 0.1833, 0.5]], "relaxed_in": "r²SCAN", "before_relaxation": {"source": "a calculated one from the Alexandria database", "space_group": "Immm", "cell": {"a": 4.219, "b": 8.622, "c": 12.594}, "sites": [["Y", "2a", 0, 0, 0], ["Y", "4i", 0, 0, 0.2883], ["Cu", "2d", 0.5, 0, 0.5], ["Cu", "8l", 0, 0.2878, 0.1316], ["Cu", "8l", 0, 0.3544, 0.3386], ["Al", "4h", 0, 0.1826, 0.5]]}}, "notes_on_the_results": {"notes": ["The relaxed crystal is itself among the listed phases, one from Alexandria.", "No lower state came from starting with parallel or opposed spins."]}, "run_times": {"relaxation_and_ground_state": ["The learned potential PET-MAD, first guess at the structure, which DFT may not use (14 atoms): 11 s on 4 vCPUs (Intel Xeon).", "r²SCAN single point, 10 runs (14 atoms): from 7 s (144 k-points, light settings) to 74 s (135 k-points, spin-polarised, light settings) on 4 vCPUs, summing to 4.3 min.", "r²SCAN single point (28 atoms, 96 k-points, spin-polarised, light settings): 3 s on one H100 GPU.", "r²SCAN single point, 2 runs (28 atoms, 72 k-points, spin-polarised, light settings): 26 to 62 s each on 16 vCPUs.", "r²SCAN relaxation, 2 runs (14 atoms): 26 s (189 k-points, 5 steps) and 75 s (400 k-points, 4 steps) on 4 vCPUs (Intel Xeon 6975P-C).", "r²SCAN single point with band energies (14 atoms, 288 k-points, bands at 193 k-points): 68 s on 4 vCPUs (Intel Xeon Platinum 8488C).", "Together these used 53 vCPU-minutes and 3 s of an H100."]}}